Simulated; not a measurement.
{"formula": "Cs2LiEuBr6", "space_group": "Fm-3m", "property": "magnetic ground state among collinear orders", "method": {"name": "r²SCAN+rVV10", "program": "dft", "known_error": "On compounds whose moments are Eu's in our tests, it told rightly whether a magnet has a net moment or is an antiferromagnet in 40 of 65, gave a net moment to 25 of the 51 antiferromagnets, and gave moments to all 6 that have no magnetic order. Its competing phases and elements may have used any of our builds. Put on one zero, their energies agreed within 0.13 meV per atom in nine of ten, but about one magnetic run in fifty ended in another state."}, "notes": ["The moments are spins alone, and a site's is that within a sphere whose radius is about 0.4 of its atom's shortest bond.", "r²SCAN puts Eu's filled 4f levels too high, which narrows the gap of a compound of divalent Eu or closes it, and its volume can be 5% too small. It also binds trivalent Eu too weakly, by about 0.6 eV for each Eu atom beyond its usual error, in our test against measurement.", "Beside the open 4f shell of trivalent Ce, Eu or Yb, the gap in r²SCAN+rVV10 usually opens at the 4f levels, and was 4 to 8 times too narrow in our tests on five oxides."], "caution": "Some of these results are doubtful; see the notes after them.", "values": {"magnetic_order": "antiferromagnetic", "kind_of_order_is_decided_in_this_method": true, "net_moment_μB_per_formula_unit": 0.0, "site_moments_μB": {"Eu": [6.25, -6.25], "Br": [0.04, -0.04]}, "list_of_orders_from_another_structure_or_filling": [{"order": "the ground state's order (spins opposed in 7/12 of the Eu–Eu pairs at 7.81 Å)", "energy_meV_per_magnetic_atom": -117}, {"order": "spins opposed in half of the Eu–Eu pairs at 7.81 Å", "energy_meV_per_magnetic_atom": -37}, {"order": "spins opposed in 2/3 of the Eu–Eu pairs at 7.81 Å", "energy_meV_per_magnetic_atom": -33}, {"order": "parallel spins", "energy_meV_per_magnetic_atom": 0}]}, "structure": {"cell": {"a": 11.042}, "sites": [["Cs", "8c", 0.25, 0.25, 0.25], ["Li", "4a", 0, 0, 0], ["Eu", "4b", 0.5, 0.5, 0.5], ["Br", "24e", 0.2439, 0, 0]], "relaxed_in": "r²SCAN+rVV10", "starting_structure": "a guess, made by putting other elements into another crystal's structure, and relaxing or resizing it with learned potentials"}, "ground_state": {"method": "r²SCAN+rVV10", "program": "dft", "energy_above_hull_meV_per_atom": 0}, "notes_on_the_results": {"notes": ["By their coarse meshes of k-points, the list's energies can be several meV off.", "Its Eu has a moment of about 6 μB, which marks it as trivalent, or nearly so. The real trivalent ion has no moment in its ground state, since its orbital moment, which is left out here, cancels its spin. r²SCAN+rVV10 also puts its one empty majority-spin 4f level at or just above the Fermi level, which closes any real gap or makes it far too narrow.", "Spins are opposed in 7/12 of the Eu–Eu pairs at 7.81 Å and in half at 11.04 Å. With its spins parallel, the net moment is 6.00 μB per formula unit, which counts the spin outside the spheres too.", "This is the lowest state found from eight collinear starts. The list's distances and energies, per Eu, are from rougher runs with fewer k-points, on the structure to which parallel spins first relaxed. With the two compared states relaxed and with the full k-points, this state lies 1.4 meV per Eu below parallel spins.", "Parallel spins gain 125 meV per Eu on leaving the crystal's symmetry, under which the electrons share a degenerate level's orbitals equally. That comes from filling some of those orbitals rather than others, together with the distortion, and mostly from the filling if the atoms hardly move. The comparison of the orders allows for it.", "Spin–orbit coupling, which the search of orders leaves out, splits an f shell's levels by itself, so the real crystal may gain nothing by distorting.", "In its magnetic order, a distortion strains the crystal by up to 1.3% and shifts atoms by up to 0.01 Å, which is averaged out in the structure that is given.", "The list is from before parallel spins gained 125 meV per Eu, so its differences hold much of that gain, and aren't couplings of the spins."]}}